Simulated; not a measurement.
{"formula": "Na2CdGe2S6", "space_group": "Cc", "property": "relaxed structure and ground state", "method": {"name": "vdW-DF-cx", "program": "VASP 6.6.1", "in_general": "The crystal is relaxed with density functional theory in VASP, a plane-wave PAW code, using vdW-DF-cx, a nonlocal van der Waals functional, with spin. DFT starts from a learned potential's guess (PET-MAD or PET-OMat) where that lies near the starting structure, and from the starting structure too where the guess goes far. A few collinear magnetic orders are tried wherever a moment survives, and the relaxation keeps the starting symmetry unless such an order lowers it. All this is at 0 K, for perfectly ordered crystals, without zero-point energy, spin–orbit coupling or a Hubbard U. VASP gives the energies, forces and stresses, and our own optimiser moves the atoms and the cell, with the stress corrected for the finite cutoff."}, "values": {"volume_Å3_per_atom": 23.98, "density_g_per_cm3": 3.12, "formation_energy_eV_per_atom": -0.708, "band_gap_eV": 2.25, "least_direct_gap_eV": 2.25, "magnetic_order": "none"}, "structure": {"cell": {"a": 7.284, "b": 12.685, "c": 11.559, "beta": 98.96}, "sites": [["Na", "4a", 0, 0.0073, 0], ["Na", "4a", 0.1089, 0.3007, 0.635], ["Cd", "4a", 0.1709, 0.2497, 0.2923], ["Ge", "4a", 0.0482, 0.6388, 0.5142], ["Ge", "4a", 0.3602, 0.0241, 0.7664], ["S", "4a", 0.0959, 0.056, 0.2748], ["S", "4a", 0.1221, 0.4334, 0.848], ["S", "4a", 0.3116, 0.3446, 0.1337], ["S", "4a", 0.3506, 0.1874, 0.822], ["S", "4a", 0.3774, 0.2821, 0.4871], ["S", "4a", 0.3919, -0.0012, 0.5749]], "relaxed_in": "vdW-DF-cx", "starting_structure": "a measured one from the Crystallography Open Database", "before_relaxation": {"space_group": "Cc", "cell": {"a": 7.312, "b": 12.672, "c": 11.528, "beta": 98.87}, "sites": [["Na", "4a", 0, 0.0115, 0], ["Na", "4a", 0.1003, 0.3, 0.6318], ["Cd", "4a", 0.1667, 0.2487, 0.2923], ["Ge", "4a", 0.0409, 0.6372, 0.5148], ["Ge", "4a", 0.3569, 0.0246, 0.7662], ["S", "4a", 0.0958, 0.0547, 0.2756], ["S", "4a", 0.1126, 0.4341, 0.8487], ["S", "4a", 0.3017, 0.3436, 0.1314], ["S", "4a", 0.3496, 0.1869, 0.8219], ["S", "4a", 0.3713, 0.2794, 0.4874], ["S", "4a", 0.3872, 0.0006, 0.5772]]}}, "measured": ["Measured at an unlisted temperature: a = 7.312 Å, b = 12.672 Å, c = 11.528 Å and β = 98.87° (Li et al., Dalton Transactions, 2017; COD 7041835). The relaxed volume is the same. In the measured cell, the relaxed fractional coordinates put every atom within 0.07 Å of its measured place."], "notes_on_the_results": {"notes": ["Relaxed Na₂CdGe₂S₆: space group Cc, 22 atoms in the primitive cell, 23.98 Å³ per atom, 3.12 g/cm³", "Neighbours: Na1 has 6 S at 2.81 to 3.20 Å. Na2 has 5 S at 2.80 to 2.99 Å. Cd has 4 S (1 at 2.52 and 3 at 2.54 Å) [CdS₄ tetrahedron, angles 97 to 121°]. Ge1 and Ge2 have 4 S at 2.17 to 2.30 Å [GeS₄ tetrahedron, angles 97 to 116°]. S1 and S3 have 1 Ge at 2.19 Å, 1 Cd at 2.52 to 2.54 Å and 2 Na at 2.84 to 3.20 Å. S2 and S6 have 2 Ge at 2.27 to 2.30 Å (105 to 109° apart) and 2 Na at 2.85 to 3.17 Å. S4 has 1 Ge at 2.17 Å, 1 Cd at 2.54 Å (Ge–S–Cd 101°) and 1 Na at 2.94 Å. S5 has 1 Ge at 2.20 Å, 1 Cd at 2.54 Å and 2 Na at 2.80 and 2.81 Å. The shortest Cd–Ge distance is 3.50 Å, Ge–Ge 3.62 Å, Na–Ge 3.74 Å and Na–Cd 3.96 Å.", "Formation energy: −0.708 eV per atom, from bcc Na (space group Im-3m), hcp Cd (space group P6_3/mmc), Ge (space group Fd-3m) and orthorhombic S₈ (space group Fddd).", "Magnetism: no moments survive from a start with parallel spins.", "Band gap (vdW-DF-cx): 2.25 eV, direct, at Γ."]}, "run_times": {"this_calculation": ["The learned potential PET-MAD, first guess at the structure, which DFT may not use (22 atoms): 12 s on 4 vCPUs (AMD EPYC).", "VASP, vdW-DF-cx single point, 2 runs (22 atoms): 81 s (12 k-points, spin-polarised, light settings) and 2.4 min (40 k-points) on 32 vCPUs (AMD EPYC).", "The learned potential PET-OMat, finite-difference Hessian to precondition DFT's relaxation (22 atoms): 15 s on 4 vCPUs (AMD EPYC).", "VASP, vdW-DF-cx relaxation (22 atoms, 12 k-points, 3 steps): 4.4 min on 32 vCPUs (Intel Xeon).", "VASP, vdW-DF-cx single point with band energies (22 atoms, 24 k-points, bands at 72 k-points): 5.0 min on 32 vCPUs (AMD EPYC).", "Together these used 7.0 vCPU-hours."]}}